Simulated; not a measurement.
{"material": "amorphous Ta₈₂Zr₁₈ oxide", "nominal_atomic_percent": {"O": 70.67, "Ta": 24.05, "Zr": 5.28}, "how_its_cells_were_made": "The learned potential PET-MAD-S 1.6 cooled 6 melts of about 100 atoms (starting temperature 4200 to 4500 K) at 92 to 99 K/ps, with its pressure corrected to DFT's, to 45% of their starting temperature, and then to 300 K in a few ps. VASP, in r²SCAN+rVV10 without spin, then relaxed each glass's atoms and volume at 0 K. Springs kept the hot anions from pairing. So fast a quench leaves more disorder than a real glass has, and the composition may really crystallise or unmix.", "cell": "Number 6 of 6. One cell's values scatter about the glass's.", "atoms_in_the_cell": {"O": 70, "Ta": 24, "Zr": 5}, "structure": {"method": "A learned potential's quench, last relaxed in r²SCAN+rVV10 by our DFT code.", "cubic_cell_side_angstrom": 11.222, "positions_angstrom": {"O": [[7.35, 9.86, 4.28], [2.44, 10.8, 0.28], [4.15, 8.53, 7.88], [0.94, 9.8, 3.17], [7.91, 4.96, 6.85], [0.35, 0.97, 1.21], [4.03, 5.11, 4.37], [6.51, 7.47, 0.4], [7.45, 8.16, 6.23], [9.53, 7.78, 4.51], [10.61, 9.36, 6.22], [9.51, 10.75, 2.0], [2.24, 9.93, 8.79], [5.93, 10.2, 7.22], [4.07, 3.62, 6.98], [3.96, 2.43, 4.19], [5.36, 0.62, 4.95], [9.1, 1.77, 11.16], [10.61, 3.68, 1.58], [8.26, 0.31, 6.84], [6.33, 3.93, 4.09], [4.97, 3.42, 10.13], [2.15, 10.57, 6.11], [7.43, 5.92, 4.49], [3.49, 10.47, 3.9], [8.71, 4.99, 0.17], [4.27, 5.45, 1.76], [3.55, 0.98, 9.53], [1.2, 4.15, 3.91], [5.25, 6.5, 6.9], [2.09, 2.22, 5.88], [5.74, 7.5, 3.74], [2.33, 7.89, 11.03], [0.27, 6.06, 10.41], [9.28, 3.78, 9.14], [10.24, 0.81, 4.32], [3.27, 7.87, 2.35], [2.93, 2.53, 0.85], [1.14, 5.98, 1.93], [9.62, 6.59, 8.51], [5.38, 2.86, 1.92], [0.35, 4.48, 8.06], [1.08, 7.47, 4.22], [8.46, 10.17, 10.33], [5.42, 9.94, 9.95], [11.04, 9.14, 0.18], [0.02, 0.45, 7.4], [2.62, 6.04, 8.7], [4.12, 0.9, 7.06], [0.41, 3.19, 10.5], [3.45, 8.04, 5.23], [6.57, 10.06, 1.11], [1.35, 7.97, 6.89], [9.46, 4.17, 4.0], [2.1, 5.32, 6.18], [7.26, 2.21, 5.31], [6.16, 1.84, 8.09], [9.71, 6.23, 2.27], [2.49, 3.1, 9.18], [8.03, 8.27, 2.41], [8.85, 7.7, 10.98], [7.06, 0.93, 2.82], [0.03, 8.87, 8.95], [2.82, 5.0, 11.12], [10.5, 5.85, 6.07], [6.8, 5.4, 1.96], [6.94, 7.9, 9.03], [0.39, 0.13, 10.03], [9.58, 3.19, 6.38], [1.75, 1.05, 3.73]], "Ta": [[0.29, 0.29, 2.98], [5.85, 2.11, 3.68], [7.73, 10.36, 2.51], [2.64, 6.53, 1.11], [0.82, 9.94, 7.32], [10.39, 7.5, 9.95], [10.9, 4.88, 2.88], [6.92, 9.05, 10.67], [9.72, 4.84, 7.62], [5.55, 5.71, 3.41], [8.09, 6.52, 1.19], [4.29, 3.71, 0.63], [6.46, 0.73, 6.62], [6.04, 8.09, 7.46], [9.78, 3.45, 10.96], [4.29, 2.55, 8.42], [11.1, 7.55, 5.6], [3.2, 0.76, 5.13], [1.49, 9.56, 10.57], [8.02, 4.11, 5.18], [2.64, 3.91, 5.14], [7.68, 7.9, 4.37], [1.55, 4.77, 9.44], [2.59, 8.81, 3.81]], "Zr": [[3.22, 6.86, 6.89], [9.89, 1.21, 6.2], [9.98, 11.11, 11.21], [4.2, 10.51, 8.51], [1.82, 1.5, 10.71]]}}, "density": {"method": "The volume that VASP's r²SCAN+rVV10 gave after the learned potential's quench.", "known_error": "It was 4% from the measured density (root mean square) in 45 oxide glasses and dense films.", "g_per_cm3": 6.95}, "thermal_conductivity": {"method": "Calculated by the harmonic theory of Allen and Feldman, in r²SCAN+rVV10 without spin, by our plane-wave PAW DFT code. That relaxed the cell's atoms again at its volume, to 0.003 eV/Å, and found its force constants by perturbation theory, at 500 eV and Γ. They were interpolated to 4×4×4 wavevectors, with the long-ranged forces of the Born charges. A mode's diffusivity sums its couplings to the others by the heat flux, and we gave that sum's delta function a Gaussian's standard deviation of 1.1 meV, which is four spacings of the lower half of the modes. The modes have Bose–Einstein statistics, and the structure is frozen at every temperature. Anharmonicity, the long free paths of sound waves, any electrons' heat and a film's interfaces are left out.", "known_error": "It usually reads low, and it failed its check on films. For about 55 bulk oxide glasses at room temperature, it gave a median 0.8 of the measured value, and 0.65 to 1.1 for eight in ten. About a quarter of those were measured as diffusivities, which we multiplied by our own heat capacities. For 19 oxide and nitride films the median was 0.8 too, but that range was 0.5 to 1.6, and it predicted the changes between one laboratory's films no better than assuming none. In–Zn and In–Ga–Zn oxides read 0.45 to 0.75, and no oxide of Hf or Zr could be checked. Other temperatures are nearly unchecked, and the cold values can be much lower still, as Si₃N₄'s was at 100 K.", "at_300_k_w_per_m_k": 0.663, "along_x_y_and_z_at_300_k_w_per_m_k": [0.646, 0.667, 0.677], "by_temperature_w_per_m_k": {"100 K": 0.348, "150 K": 0.466, "200 K": 0.552, "250 K": 0.615, "300 K": 0.663, "400 K": 0.726, "500 K": 0.764, "600 K": 0.787}}, "dielectric_response": {"method": "Perturbation theory in r²SCAN+rVV10 by our DFT code, on a shifted 2×2×2 mesh, with the ions' part from the harmonic modes at Γ. One soft mode can dominate that part in a cell.", "known_error": "These weren't themselves checked against measurements. In 356 oxide cells both constants were a median 2% above those of a method in VASP, whose static constant erred by about 25% against measured oxides. That one was 1.6 to 1.8 times too high for five of nine films with much La or Zr, and only 0.4 to 0.6 of the four highest measured constants, those of Nb₂O₅, SrTa₂O₆, LaLuO₃ and a bismuth borate.", "electronic_dielectric_constant": 4.17, "static_dielectric_constant": 17.6, "mean_born_charges_e": {"O": -2.46, "Ta": 6.06, "Zr": 5.42}}, "run_times": ["r²SCAN+rVV10 relaxation, perturbation theory with a field and Allen–Feldman sums in our DFT code (99 atoms): 584 s on 16 vCPUs (AMD EPYC)."]}